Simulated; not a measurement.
{"formula": "Ag2MnSnCl6", "space_group": "R-3", "property": "orbital make-up of the electronic states", "method": {"name": "r²SCAN+U+rVV10 (U = 1.7 eV on Mn), with Löwdin's projections of the states", "program": "our DFT code", "known_error": "In our tests on eleven compounds of Cr to Ni, VASP's U, which acts on other orbitals than our DFT code's, gave the d states 1 to 9 points more of the valence edge, in one made the lowest empty state another band's, and moved the d states' centre up by up to 0.4 eV and the anion's p down by up to 0.6 in the five where those were compared, while another choice of orbitals often changes a share by 10 to 60% of itself."}, "notes": ["Our DFT code projects the states on free atoms' orbitals, made orthogonal by Löwdin's method, and our own script averages over energy, so counts and shares are approximate.", "A shell's centre is the mean energy of the middle 80% of its filled states, over all its element's atoms, and its marks are the means around their 10% and 90% points. Its count includes its share of the bonds, so a formally empty shell has one too.", "Energies are from the valence-band top, and states are counted down to −12 eV, or −17 for Sn 5s, Sn 5p and Cl 3p. A shell may have gaps between its marks, so its centre is a mean and needn't be a level. Weight in a distant band can pull a mark far out, and the centre too.", "The U lowers the filled states of the shell that it acts on and raises the empty ones, so these figures depend on its size.", "The shares of the highest filled and the lowest empty state are means over any states that are degenerate with them. Those within 0.3 eV can differ, since a flatter band nearby can outweigh that state.", "The rest of the states lies in shells that aren't named, such as most elements' outer s, or in no orbital, as between the atoms. At the lowest empty state it is so large that the named shells are a poor description. Most metals' empty p shells aren't projected on, so their neighbours' counts and shares take in part of that weight.", "These states are calculated without spin–orbit coupling, which would split Sn 5p.", "The remaining notes are on the crystal's structure and ground state.", "In our tests on five chlorides and bromides, the gap in r²SCAN with a U was up to 1.5 eV too narrow.", "r²SCAN+U+rVV10 can choose the wrong magnetic order, or give one to a crystal that really has none."], "caution": "The crystal's structure or ground state is in some doubt; see the notes after the results.", "values": {"filled_shells": {"Ag 4d": {"electrons_per_atom": 9.9, "centre_eV": -1.91, "lower_mark_eV": -3.6, "upper_mark_eV": -0.6}, "Mn 3d": {"electrons_per_atom": 5.2, "centre_eV": -3.38, "lower_mark_eV": -4.7, "upper_mark_eV": -1.4}, "Sn 5s": {"electrons_per_atom": 2.0, "centre_eV": -4.72, "lower_mark_eV": -7.6, "upper_mark_eV": -0.2}, "Sn 5p": {"electrons_per_atom": 1.3, "centre_eV": null, "lower_mark_eV": null, "upper_mark_eV": -1.8}, "Cl 3p": {"electrons_per_atom": 5.6, "centre_eV": -3.0, "lower_mark_eV": -4.6, "upper_mark_eV": -0.8}}, "shares_within_0.3_eV_of_the_valence_band_top_percent": {"Cl 3p": 55, "Ag 4d": 21, "Sn 5s": 18, "Mn 3d": 5, "the rest": 2}, "shares_within_0.3_eV_of_the_conduction_band_bottom_percent": {"Sn 5p": 48, "Mn 3d": 14, "Cl 3p": 9, "the rest": 29}, "shares_of_the_highest_filled_state_percent": {"Cl 3p": 58, "Sn 5s": 22, "Mn 3d": 10, "Ag 4d": 9, "the rest": 2}, "shares_of_the_lowest_empty_state_percent": {"Sn 5p": 40, "Cl 3p": 12, "Mn 3d": 5, "Ag 4d": 1, "the rest": 42}}, "structure": {"cell": {"a": 6.728, "c": 19.02}, "sites": [["Ag", "6c", 0, 0, 0.3138], ["Mn", "3a", 0, 0, 0], ["Sn", "3b", 0, 0, 0.5], ["Cl", "18f", 0.0152, 0.3164, 0.0768]], "relaxed_in": "r²SCAN+U+rVV10 (U = 1.7 eV on Mn)", "starting_structure": "a calculated one from the Alexandria database"}, "ground_state": {"method": "r²SCAN+U+rVV10", "program": "our DFT code", "energy_above_hull_meV_per_atom": 45, "magnetic_order": "antiferromagnetic"}, "notes_on_the_results": {"notes": ["Part of Sn 5p lies far down, among the s bands, which pull its lower mark down to −15.2 eV, and can pull its centre too, which comes out at −5.58 eV, so neither is given as a value.", "The remaining notes are on the crystal's structure and ground state.", "The crystal's relaxation moved far from the starting structure.", "The crystal's relaxation began in space group R3 with 10 atoms in the primitive cell, and ended within 0.03 Å of the higher symmetry of space group R-3."]}, "run_times": {"this_property": ["Our DFT code, r²SCAN+U+rVV10 single point with density of states (20 atoms, 60 k-points, 450-point k-mesh for the density of states, spin-polarised): 9.7 min on 16 vCPUs (Intel Xeon)."]}}